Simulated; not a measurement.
{"formula": "Ti6CON", "space_group": "P4_2nm", "property": "electric field gradients and quadrupole couplings", "method": {"name": "r²SCAN", "program": "dft", "known_error": "In our tests on 74 crystals, 83 quadrupole couplings of various elements lay typically 10% from the measured ones, and within 25% four times in five, though small ones can be far off."}, "notes": ["The gradients are for atoms at rest. Vzz is the tensor's principal value of largest size. A coupling is the size of eQVzz/h, for the isotope's tabulated quadrupole moment Q (Stone, IAEA, INDC(NDS)-0833, 2021). A site's number counts its element's sites in the structure's order."], "structure": {"cell": {"a": 4.961, "c": 9.137}, "sites": [["Ti", "4c", 0.2014, 0.2014, 0], ["Ti", "4c", 0.2051, 0.2051, 0.3296], ["Ti", "4c", 0.2053, 0.2053, 0.6613], ["C", "2a", 0, 0, 0.8294], ["O", "2a", 0, 0, 0.496], ["N", "2a", 0, 0, 0.1655]], "relaxed_in": "r²SCAN", "starting_structure": "a calculated one from the Alexandria database"}, "values": {"sites": {"Ti1": {"Vzz_1e21_V_per_m2": 3.99, "asymmetry": 0.51, "isotope": "49Ti", "quadrupole_coupling_size_MHz": 23.8, "highest_NQR_line_MHz": 4.96}, "Ti2": {"Vzz_1e21_V_per_m2": -6.28, "asymmetry": 0.58, "isotope": "49Ti", "quadrupole_coupling_size_MHz": 37.5, "highest_NQR_line_MHz": 7.76}, "Ti3": {"Vzz_1e21_V_per_m2": -5.43, "asymmetry": 0.52, "isotope": "49Ti", "quadrupole_coupling_size_MHz": 32.4, "highest_NQR_line_MHz": 6.75}, "C": {"Vzz_1e21_V_per_m2": 0.67, "asymmetry": 0.57}, "O": {"Vzz_1e21_V_per_m2": -0.11, "asymmetry": 0.13, "isotope": "17O", "quadrupole_coupling_size_MHz": 0.07, "highest_NQR_line_MHz": 0.021}, "N": {"Vzz_1e21_V_per_m2": 0.19, "asymmetry": 0.61, "Vzz_axis": "at right angles to c", "isotope": "14N", "quadrupole_coupling_size_MHz": 0.095, "highest_NQR_line_MHz": 0.085}}}, "ground_state": {"method": "r²SCAN", "program": "dft", "energy_above_hull_meV_per_atom": 8, "magnetic_order": "none"}, "notes_on_the_results": {"notes": ["By Löwdin's projections, N's p orbital along the axis of Vzz holds 1.42 electrons, and the two across it 1.42 each on average. These counts move charge from anions to cations, so they compare only between sites with like neighbours, and to about 0.03 electron. In our tests an imbalance of under 0.2 electron followed the gradient poorly.", "At Ti1, Ti2, Ti3, C and O, a coarser mesh of k-points may change the gradient by up to a quarter, or by 0.04 × 10²¹ V/m² where it is small."]}, "run_times": {"this_property": ["r²SCAN single point with electric field gradients (18 atoms, 810 k-points): 18 s on 16 vCPUs (AMD EPYC).", "r²SCAN single point with electric field gradients (18 atoms, 384 k-points): 55 s on 4 vCPUs (Intel Xeon).", "r²SCAN single point (18 atoms, 384 k-points): 37 s on 4 vCPUs (AMD EPYC).", "Together these used 11 vCPU-minutes."]}}